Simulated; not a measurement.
{"material": "amorphous Si₇₃Mg₂₇ oxynitride with 69% N", "family": "silicate glasses and oxynitrides", "design": {"base": "Si", "second": "Mg", "second_percent": 27, "third": null, "third_percent": 0, "fourth": null, "fourth_percent": 0, "nitrogen": 69}, "nominal_atomic_percent": {"Mg": 11.81, "N": 38.82, "O": 17.44, "Si": 31.93}, "method": "One cell of this glass, which learned potentials quenched from the melt and DFT then relaxed. One cell's values scatter about the glass's. Springs kept the hot anions from pairing. So fast a quench leaves more disorder than a real glass has, and the composition may really crystallise or unmix. VASP then calculated the cells in r²SCAN+rVV10 at one k-point, without spin. A cell counts as relaxed if no force is over 0.15 eV/Å. A learned potential proposes how the ions follow a strain or a field, and directions in which it slides are pinned. That can leave one cell's modulus a fifth too high. The moduli are Voigt's averages, an upper bound. Neighbours are counted within 1.32 times the cation's usual distance to its three nearest anions, and their means are over the cations. The mean bond length averages each kind of bond's median. The formation energy is from the elements' crystals and molecules, whose runs had their own cutoff and k-meshes, with no correction. The electrons' responses are plain r²SCAN's. The spectrum is of independent electrons on a finer mesh, with the empty bands raised by HSE06's shift. Tauc's line is fitted where α is 30,000 to 200,000 per cm, and no gap is given where it ends well below the cells' lowest transitions. The index is at 633 nm, from ε∞ in a finite field, with that spectrum's dispersion.", "check_against_measurements": {"summary": "Against measurements on dense films and bulk glasses of oxides and oxynitrides, this method's mean error, and its root-mean-square error in a change, were: density 1% low and 5% (45 cases); Young's modulus 18% low and 21% (29 cases); index 1% high and 3% (34 cases); dielectric constant κ 3% low and 37% (76 cases); Tauc gap 13% low and 23% (31 cases, and 1 with no value). Over amorphous materials of all sorts, they were 1% high and 2% for 50 bond lengths, and 1% high and 13% for 53 coordination numbers. No formation energy or thermal conductivity was compared.", "properties": {"density": {"bar": "met", "least_change_taken_as_resolved": "12%"}, "Young's modulus": {"bar": "missed, with an error in a change of 21% (23% among films), against a bar of 11% and 64% for predicting no change", "least_change_taken_as_resolved": "26%"}, "refractive index": {"bar": "missed, with an error in a change of 4.1% among films, against a bar of 3.5% and 19% for predicting no change", "least_change_taken_as_resolved": "7%"}, "dielectric constant κ": {"bar": "missed, with an error in a change of 37% (45% among films), against a bar of 15% and 90% for predicting no change", "least_change_taken_as_resolved": "57%"}, "Tauc gap": {"bar": "missed, with an error in a change of 23%, against a bar of 9% and 39% for predicting no change", "least_change_taken_as_resolved": "26%"}, "mean bond length": {"bar": "missed, with an error in a change of 2.7% among films, against a bar of 2% and 22% for predicting no change", "least_change_taken_as_resolved": "4%"}, "mean coordination number": {"bar": "missed, with an error in a change of 13% (15% among films), against a bar of 10% and 69% for predicting no change", "least_change_taken_as_resolved": "17%"}}}, "atoms_in_the_cell": {"Mg": 12, "N": 38, "O": 17, "Si": 31}, "density_g_per_cm3": 2.938, "youngs_modulus_gpa": 181.019, "mean_coordination": 4.233, "mean_bond_length_angstrom": 1.842, "formation_energy_ev_per_atom": -1.65, "static_dielectric_constant": 9.637, "refractive_index": 1.889, "tauc_gap_ev": 4.989, "bulk_modulus_gpa": 134.518, "shear_modulus_gpa": 70.948, "electronic_dielectric_constant": 3.481, "hse06_gap_between_levels_at_gamma_ev": 4.149, "failures": [], "structure_from_the_learned_potential": {"cubic_cell_side_angstrom": 10.375, "positions_angstrom": {"Mg": [[8.96, 0.64, 7.623], [6.49, 7.611, 5.619], [0.783, 1.648, 4.913], [1.381, 9.753, 2.251], [5.826, 10.005, 7.696], [4.815, 3.579, 3.259], [0.458, 8.787, 9.495], [7.663, 9.479, 9.975], [3.947, 5.202, 7.523], [4.125, 8.015, 0.066], [2.898, 7.633, 4.212], [1.677, 5.944, 9.355]], "N": [[3.668, 1.871, 9.887], [7.152, 3.252, 8.968], [1.049, 8.069, 5.514], [3.432, 3.135, 4.844], [3.551, 9.571, 3.63], [6.05, 0.545, 9.655], [7.289, 2.08, 1.328], [9.763, 6.017, 4.526], [9.954, 0.156, 5.882], [7.764, 6.005, 8.682], [0.771, 1.965, 9.032], [9.272, 8.736, 3.825], [7.898, 0.809, 3.97], [9.984, 2.283, 1.373], [2.339, 5.653, 5.404], [4.973, 0.846, 5.678], [2.093, 3.053, 1.036], [0.173, 6.968, 0.141], [4.034, 9.367, 8.846], [1.292, 7.709, 2.837], [0.951, 3.561, 3.778], [8.031, 6.902, 1.762], [6.632, 7.844, 3.634], [7.372, 1.642, 6.775], [5.207, 3.507, 7.04], [8.672, 0.927, 9.614], [4.215, 1.803, 2.409], [8.607, 3.791, 3.272], [7.915, 4.42, 6.019], [1.458, 9.478, 7.858], [6.199, 5.06, 3.566], [2.13, 4.096, 8.644], [2.776, 6.369, 0.75], [2.513, 7.003, 7.808], [6.658, 8.251, 8.477], [0.168, 5.383, 2.025], [4.84, 6.034, 9.463], [8.539, 4.553, 0.516]], "O": [[9.15, 8.746, 8.578], [2.15, 0.343, 5.625], [3.775, 8.834, 6.207], [5.512, 6.439, 6.927], [6.225, 2.714, 4.611], [0.06, 5.951, 7.042], [4.534, 4.097, 1.199], [0.986, 3.221, 6.328], [1.27, 1.112, 3.06], [0.586, 10.255, 0.459], [8.332, 7.225, 6.439], [3.924, 9.869, 0.962], [5.921, 10.3, 2.553], [7.281, 9.675, 5.794], [8.049, 9.66, 1.657], [9.624, 4.02, 8.349], [5.221, 6.632, 1.611]], "Si": [[4.686, 2.612, 5.762], [7.323, 0.666, 2.347], [6.747, 1.032, 5.32], [1.055, 2.53, 2.287], [10.061, 4.702, 3.474], [10.176, 1.252, 10.329], [9.058, 5.747, 6.09], [7.3, 4.091, 4.389], [0.702, 3.391, 7.978], [2.945, 8.675, 7.761], [0.975, 9.645, 6.296], [4.342, 0.147, 2.475], [2.05, 4.021, 5.095], [6.861, 3.199, 7.251], [8.179, 7.574, 8.082], [2.172, 2.716, 9.687], [9.303, 6.036, 0.994], [6.489, 6.452, 2.68], [6.047, 6.614, 8.465], [7.198, 1.775, 9.926], [3.661, 10.173, 5.202], [7.987, 8.32, 2.731], [8.716, 9.954, 4.874], [4.323, 5.624, 0.63], [3.744, 2.614, 1.086], [8.294, 4.472, 9.23], [8.571, 3.212, 1.635], [1.268, 6.607, 1.514], [4.372, 0.315, 9.858], [1.486, 6.64, 6.487], [0.126, 7.577, 4.12]]}}, "structure_relaxed_by_dft": {"cubic_cell_side_angstrom": 10.358, "positions_angstrom": {"Mg": [[8.987, 0.733, 7.614], [6.452, 7.609, 5.607], [0.787, 1.646, 4.9], [1.438, 9.734, 2.233], [5.838, 9.987, 7.69], [4.806, 3.566, 3.25], [0.47, 8.777, 9.486], [7.662, 9.459, 9.955], [3.941, 5.204, 7.504], [4.159, 8.003, 0.068], [2.894, 7.614, 4.234], [1.68, 5.939, 9.345]], "N": [[3.671, 1.876, 9.851], [7.126, 3.244, 8.959], [1.047, 8.061, 5.514], [3.414, 3.122, 4.822], [3.542, 9.555, 3.618], [6.043, 0.529, 9.65], [7.27, 2.078, 1.327], [9.747, 6.007, 4.528], [9.935, 0.165, 5.879], [7.745, 5.99, 8.661], [0.763, 1.958, 9.012], [9.251, 8.716, 3.833], [7.856, 0.789, 3.967], [9.968, 2.277, 1.373], [2.331, 5.649, 5.389], [4.958, 0.85, 5.663], [2.096, 3.031, 1.031], [0.179, 6.949, 0.142], [4.045, 9.345, 8.824], [1.294, 7.695, 2.841], [0.945, 3.548, 3.77], [8.021, 6.892, 1.762], [6.618, 7.835, 3.626], [7.355, 1.644, 6.77], [5.185, 3.515, 7.025], [8.657, 0.926, 9.603], [4.229, 1.795, 2.397], [8.586, 3.783, 3.271], [7.893, 4.412, 6.011], [1.471, 9.473, 7.853], [6.176, 5.053, 3.552], [2.119, 4.092, 8.625], [2.775, 6.353, 0.755], [2.511, 6.989, 7.798], [6.645, 8.231, 8.476], [0.166, 5.371, 2.029], [4.823, 6.013, 9.438], [8.528, 4.543, 0.516]], "O": [[9.147, 8.721, 8.579], [2.148, 0.35, 5.619], [3.77, 8.81, 6.186], [5.495, 6.432, 6.904], [6.206, 2.721, 4.61], [0.058, 5.94, 7.044], [4.526, 4.095, 1.21], [0.976, 3.217, 6.314], [1.277, 1.099, 3.055], [0.603, 10.236, 0.462], [8.316, 7.226, 6.425], [3.878, 9.853, 0.952], [5.913, 10.247, 2.48], [7.251, 9.655, 5.802], [8.065, 9.646, 1.652], [9.588, 3.993, 8.326], [5.218, 6.641, 1.589]], "Si": [[4.668, 2.619, 5.749], [7.31, 0.66, 2.336], [6.725, 1.025, 5.32], [1.056, 2.518, 2.282], [10.04, 4.692, 3.476], [10.16, 1.243, 10.322], [9.037, 5.74, 6.087], [7.282, 4.095, 4.382], [0.695, 3.39, 7.964], [2.952, 8.657, 7.747], [0.974, 9.64, 6.296], [4.337, 0.138, 2.462], [2.042, 4.017, 5.081], [6.836, 3.199, 7.243], [8.167, 7.563, 8.073], [2.167, 2.707, 9.664], [9.29, 6.024, 0.992], [6.474, 6.448, 2.671], [6.032, 6.597, 8.446], [7.179, 1.768, 9.914], [3.654, 10.159, 5.189], [7.977, 8.312, 2.726], [8.691, 9.93, 4.882], [4.317, 5.616, 0.625], [3.75, 2.605, 1.076], [8.267, 4.464, 9.218], [8.553, 3.205, 1.634], [1.27, 6.592, 1.52], [4.363, 0.316, 9.832], [1.481, 6.632, 6.483], [0.127, 7.567, 4.117]]}}, "run_times": ["melt and quench on the learned potential PET-MAD-S 1.6 (with VASP's single points, to correct its pressure), 6 runs (98 to 103 atoms): 4,610 to 7,007 s each on 4 vCPUs (AMD EPYC).", "r²SCAN+rVV10 relaxation in VASP, 6 runs (98 to 103 atoms): 186 to 627 s each on 16 vCPUs (AMD EPYC, Intel Xeon).", "r²SCAN response to a field in VASP, 4 runs (98 to 103 atoms): 522 to 1,266 s each on 16 vCPUs (AMD EPYC, Intel Xeon).", "r²SCAN+rVV10 force constants in VASP, 4 runs (98 to 103 atoms): 473 to 819 s each on 16 vCPUs (AMD EPYC).", "r²SCAN+rVV10 elastic constants in VASP, 6 runs (98 to 103 atoms): 565 to 1,083 s each on 16 vCPUs (AMD EPYC, Intel Xeon).", "HSE06 levels in VASP, 4 runs (98 to 103 atoms): 98 to 141 s each on 16 vCPUs (AMD EPYC, Intel Xeon).", "r²SCAN optical spectrum in VASP, 4 runs (98 to 103 atoms): 323 to 524 s each on 16 vCPUs (AMD EPYC, Intel Xeon)."]}